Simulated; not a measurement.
{"formula": "AgPdAuF6", "space_group": "P4_2nm", "property": "electric field gradients and quadrupole couplings", "method": {"name": "r²SCAN", "program": "dft", "known_error": "These runs use's own PAW data, which differ from the ground state's."}, "notes": ["The gradients are for atoms at rest. Vzz is the tensor's principal value of largest size. A coupling is the size of eQVzz/h, for the isotope's tabulated quadrupole moment Q (Stone, IAEA, INDC(NDS)-0833, 2021). A site's number counts its element's sites in the structure's order.", "Spin–orbit coupling is left out, which can move the gradients at and beside Au. In our tests it moved some heavy elements' by next to nothing, and Bi's in Bi₂Se₃ by over half.", "The remaining notes are on the crystal's structure and ground state.", "r²SCAN puts Cu's and Ag's filled d levels too high, so such a compound's gap is typically 1 to 2 eV too narrow, and can close.", "With spin–orbit coupling a gap in r²SCAN is usually too narrow, so it needn't be nearer the real one than the gap without."], "values": {"sites": {"Ag": {"Vzz_1e21_V_per_m2": 0.5, "asymmetry": 0.49}, "Pd": {"Vzz_1e21_V_per_m2": null}, "Au": {"Vzz_1e21_V_per_m2": 2.32, "asymmetry": 0.56, "Vzz_axis": "at right angles to c (towards a neighbouring F)", "isotope": "197Au", "quadrupole_coupling_size_MHz": 30.7, "highest_NQR_line_MHz": 16.1}, "F1": {"Vzz_1e21_V_per_m2": 17.7, "asymmetry": 0.52}, "F2": {"Vzz_1e21_V_per_m2": 19.4, "asymmetry": 0.42}, "F3": {"Vzz_1e21_V_per_m2": 19.9, "asymmetry": 0.38}}}, "structure": {"cell": {"a": 5.067, "c": 10.548}, "sites": [["Ag", "2a", 0, 0, 0], ["Pd", "2a", 0, 0, 0.3348], ["Au", "2a", 0, 0, 0.6713], ["F", "4c", 0.1831, 0.1831, 0.475], ["F", "4c", 0.1873, 0.1873, 0.1959], ["F", "4c", 0.2267, 0.2267, 0.8346]], "relaxed_in": "r²SCAN", "starting_structure": "a calculated one from the Alexandria database"}, "ground_state": {"method": "r²SCAN", "program": "dft", "energy_above_hull_meV_per_atom": 100, "magnetic_order": "none"}, "notes_on_the_results": {"notes": ["In 10²¹ V/m², Vzz comes out as +1.82 (asymmetry 0.31) at Pd. That isn't given as a value, since it's what is left of large parts that cancel, on which our codes have disagreed.", "By Löwdin's projections in the DFT code, Au's d orbitals hold 9.63 electrons, and dxy + dx²−y² − (dxz + dyz)/2 − dz² is +0.13, with z along the axis of Vzz. These counts move charge from anions to cations, so they compare only between sites with like neighbours, and to about 0.03 electron. A positive imbalance makes Vzz more positive, but uneven p orbitals, which aren't counted, often outweigh it.", "The gradient at Au is less sure than the known error says. Those of linear gold(I) were 11 to 38% too small, and those of square-planar gold(III) up to 1.9 mm/s off, most of all where the measured one is near zero."]}, "run_times": {"this_property": ["r²SCAN single point with electric field gradients (18 atoms, 144 k-points): 23 s on 4 vCPUs (Intel Xeon).", "r²SCAN single point (18 atoms, 144 k-points): 38 s on 4 vCPUs (AMD EPYC).", "Together these used 4.1 vCPU-minutes."]}}